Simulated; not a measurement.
{"formula": "AgBiO2", "space_group": "P2_1/m", "property": "lattice thermal conductivity", "of": {"temperature_K": 600}, "method": {"name": "the phonons' Boltzmann equation with three-phonon, four-phonon and isotope scattering, and wave-like tunnelling between branches, on forces from r²SCAN+rVV10", "program": "The DFT code, phono3py 4.13 and FourPhonon 1.3, with our own scripts for the force constants", "known_error": "In our test of r²SCAN+rVV10 near 300 K on 14 crystals of layers or chains, and none of molecules, it was typically a factor of 1.4 from the measured value, and mostly too high."}, "notes": ["The crystal is taken as perfectly ordered, and any mixing of its elements on one kind of site, as in a solid solution, would usually lower the conductivity, and greatly if their masses differ widely.", "The conductivity is a mean over directions, for the perfect lattice as it is at 0 K, whether or not that survives to this temperature.", "The force constants were fitted to the forces in 178 randomly displaced supercells, with Born charges found by perturbation theory with r²SCAN.", "Across weak bonds the value is the least sure: in three layered crystals, other random supercells moved it by 11 to 24%, and the ratio of the best direction to the worst by up to 37%.", "The strongest bonds set the cubic forces' share, which says little of a loosely held atom.", "The carriers' medians are weighted by the heat that each mode carries, and that of the free path needn't be the product of the other two. These medians follow whichever modes still carry the heat, so more scattering can raise them.", "Branches are counted from the lowest at each wavevector.", "The phonons' mesh has 1,377 wavevectors, and a listed mode's share of the heat is that of all its equivalent wavevectors together. The modes nearest Γ also stand for the longer waves that the mesh misses, so their shares, and those of the lowest frequencies, depend on the mesh. The four-phonon rates are sampled at random, so the lifetime and share of a mode that is scattered mostly that way can be far off.", "Tunnelling between branches is in the conductivity, and is left out of the shares of the heat and of the medians.", "Wavevectors q are in the reciprocal axes of the conventional cell.", "The vibrations are calculated without spin–orbit coupling, which can shift them with such heavy atoms.", "The remaining notes are on the crystal's structure and ground state.", "r²SCAN+rVV10 puts Cu's and Ag's filled d levels too high, so such a compound's gap is typically 0.8 to 1.5 eV too narrow, and can close."], "caution": "Some of these results are doubtful; see the notes after them.", "values": {"conductivity_W_per_m_K": 2.3, "conductivity_by_axis_W_per_m_K": {"a": 2.6, "b": 2.9, "c": 1.8}, "principal_conductivities_W_per_m_K": [1.5, 2.6, 2.9], "isotopically_pure_conductivity_W_per_m_K": 2.3, "conductivity_in_100_nm_grains_W_per_m_K": 1.9, "conductivity_by_axis_within_one_100_nm_grain_W_per_m_K": {"a": 2.0, "b": 2.4, "c": 1.4}, "frequency_below_which_heat_is_carried_in_100_nm_grains_cm-1": {"50%": 40, "90%": 224}, "percent_of_heat_by_the_lowest_three_branches_in_100_nm_grains": 68, "lattice_thermal_diffusivity_mm2_per_s": 1.0, "isochoric_heat_capacity_MJ_per_m3_K": 2.29, "heat_carriers": {"median_free_path_nm": 19, "median_speed_km_per_s": 1.9, "median_lifetime_ps": 9.4, "percent_of_heat_capacity_that_carries_half_the_heat": 1.2}, "frequency_below_which_heat_is_carried_cm-1": {"50%": 34, "90%": 161}, "percent_of_heat_by_frequency_cm-1": {"0 to 50": 69, "50 to 100": 16, "100 to 150": 4, "150 to 200": 2, "200 to 250": 2, "250 to 300": 3, "over 300": 4}, "percent_of_heat_by_branch": {"1": 29, "2": 29, "3": 17, "4": 2, "5": 4, "6": 4, "7 to 24": 16}, "modes_that_carry_the_most_heat": [{"branch": 1, "at": "q = (0, 0, 1/9)", "equivalent_wavevectors": 2, "frequency_cm-1": 8, "speed_km_per_s": 2.7, "lifetime_ps": 71, "percent_of_heat": 2.0}, {"branch": 2, "at": "q = (1/9, 1/17, −1/9)", "equivalent_wavevectors": 4, "frequency_cm-1": 16, "speed_km_per_s": 2.9, "lifetime_ps": 30, "percent_of_heat": 1.7}, {"branch": 1, "at": "q = (0, 1/17, 1/9)", "equivalent_wavevectors": 4, "frequency_cm-1": 10, "speed_km_per_s": 2.2, "lifetime_ps": 45, "percent_of_heat": 1.4}, {"branch": 3, "at": "q = (0, 1/17, 0)", "equivalent_wavevectors": 2, "frequency_cm-1": 20, "speed_km_per_s": 3.4, "lifetime_ps": 31, "percent_of_heat": 1.4}, {"branch": 3, "at": "q = (1/9, 1/17, 0)", "equivalent_wavevectors": 4, "frequency_cm-1": 25, "speed_km_per_s": 3.0, "lifetime_ps": 20, "percent_of_heat": 1.2}, {"branch": 3, "at": "q = (0, 1/17, 1/9)", "equivalent_wavevectors": 4, "frequency_cm-1": 27, "speed_km_per_s": 3.1, "lifetime_ps": 17, "percent_of_heat": 1.1}, {"branch": 2, "at": "q = (2/9, 1/17, 0)", "equivalent_wavevectors": 4, "frequency_cm-1": 23, "speed_km_per_s": 3.0, "lifetime_ps": 24, "percent_of_heat": 1.1}, {"branch": 2, "at": "q = (0, 0, 1/9)", "equivalent_wavevectors": 2, "frequency_cm-1": 10, "speed_km_per_s": 1.9, "lifetime_ps": 79, "percent_of_heat": 1.1}], "heat_capacity_weighted_anharmonic_linewidth_percent_of_frequency": 7.8, "cubic_forces_at_classical_thermal_displacements_percent_of_harmonic": 26, "four_phonon_percent_of_heat_carrying_phonons_scattering": 17, "tunnelling_percent_of_conductivity": 14}, "structure": {"cell": {"a": 6.559, "b": 3.518, "c": 6.711, "beta": 116.16}, "sites": [["Ag", "2e", 0.0282, 0.25, 0.1793], ["Bi", "2e", 0.4337, 0.25, 0.7368], ["O", "2e", 0.3775, 0.25, 0.3051], ["O", "2e", 0.6827, 0.25, 0.0783]], "relaxed_in": "r²SCAN+rVV10", "starting_structure": "a calculated one from the Materials Project"}, "ground_state": {"method": "r²SCAN+rVV10", "program": "dft", "energy_above_hull_meV_per_atom": 26, "magnetic_order": "none"}, "notes_on_the_results": {"notes": ["The direction of the lowest principal value lies 5° from the normal to a and b.", "The conductivity would be 20% higher without four-phonon scattering, and 1% lower in the relaxation-time approximation.", "Our own correction for the longest sound waves, which phono3py's mesh samples poorly, gives 8% of the conductivity.", "The grains' walls are taken to scatter every phonon. The conductivity in grains includes 0.32 W/(m K) of tunnelling, which was calculated again with the walls' scattering added to the modes' widths. The values by axis within one grain include tunnelling.", "Tunnelling isn't calculated again for the mean values without four-phonon scattering and with one isotope of each element, but is held at 0.32 W/(m K).", "By the fitted force constants, the lowest optical mode at Γ is 62 cm⁻¹, moving the atoms mostly along b, with 98% of its kinetic energy on Bi; and the lowest mode of the waves that double the cell, at q = (1/2, 0, 0), is 18 cm⁻¹, moving the atoms mostly along b, with 89% of its kinetic energy on Bi and 11% on O. Under 40 cm⁻¹ the fit can be off by tens of cm⁻¹, and can hide a weak instability. A mode can be low because its atoms are heavy, so these shares needn't show which atom is held most loosely.", "At 600 K its phonons are strongly damped. Heat then also shifts their frequencies, which is left out, and can change the value by a third or more.", "A separate calculation of its harmonic spectrum, by frozen waves, found no imaginary mode at its own wavevectors.", "The remaining notes are on the crystal's structure and ground state.", "Learned potentials relaxed some other structures of this formula and put them higher, and DFT didn't calculate them, so one may still be lower."]}, "run_times": {"this_property": ["Drawing of randomly displaced supercells: 2 s on 4 vCPUs (AMD EPYC).", "r²SCAN+rVV10 single point, 138 runs: from 6 s (40 atoms, 12 k-points) to 24 s (40 atoms, 32 k-points) on 16 vCPUs (AMD EPYC), summing to 27 min.", "r²SCAN+rVV10 single point, 44 runs (24 atoms): from 15 s (15 k-points) to 26 s (18 k-points) on 4 vCPUs (AMD EPYC), summing to 15 min.", "r²SCAN DFPT permittivity and Born charges with their ground state (8 atoms, 112 k-points, further k-points of its own for the field's response): 18 s on 16 vCPUs (AMD EPYC).", "phono3py and FourPhonon, phonon Boltzmann transport with three-phonon scattering and randomly sampled four-phonon processes, after a fit of force constants to given forces (8 atoms, 1,377 three-phonon q-points): 8.6 min on 16 vCPUs (Intel Xeon).", "Together these used 10 vCPU-hours."]}}